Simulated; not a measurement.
{"formula": "GaPO4", "space_group": "C222_1", "property": "Seebeck coefficient against doping and temperature", "of": {"carriers": "electrons"}, "method": {"name": "Boltzmann equation at a constant relaxation time, on HSE06's bands with spin–orbit coupling, as our own script fitted them to its levels and r²SCAN's", "program": "The DFT code and BoltzTraP2 26.3.1", "known_error": "In our only tests with gaps over 1 eV in r²SCAN, on three oxides and TiCoSb, whose gaps reach 2.2 eV, it fell short of all 14 measured coefficients, typically by a third."}, "notes": ["BoltzTraP2 interpolated the bands from 126 k-points that symmetry leaves distinct, and misses further points near the edges by about 1 meV.", "Each mass is that of one parabolic band with as many electrons and the same conductivity or Seebeck coefficient.", "The values without an axis are for grains of all orientations side by side.", "While one sign of carrier conducts, the coefficient depends on how the relaxation time changes with energy, and not on its length. The second set of values has scattering in proportion to the density of states, which in doped crystals missed measurements by more, nearly always falling short, and sometimes had the wrong sign.", "The highest power factor is sought among the dopings of 10¹⁷ to 10²¹ per cm³ that give the coefficient the carriers' own sign, and leave the Fermi level within 0.5 eV of the gap.", "Doping only moves the Fermi level in the static crystal's bands, which is crude at 10²¹ per cm³. Phonon drag and polarons are left out, and whether the crystal can be so doped or so heated isn't calculated.", "The remaining notes are on the crystal's structure and ground state.", "A real form can lie above another if it is made at high pressure or temperature. DFT can also misrank two forms, as r²SCAN puts rutile above anatase, and hcp Co above bcc.", "The gap in r²SCAN is typically 20 to 30% too narrow, by our tests."], "caution": "Some of these results are doubtful; see the notes after them.", "structure": {"cell": {"a": 6.963, "b": 6.986, "c": 6.887}, "sites": [["Ga", "4a", 0.1842, 0, 0], ["P", "4b", 0, 0.3198, 0.25], ["O", "8c", 0.0272, 0.1984, 0.0664], ["O", "8c", 0.1773, 0.4463, 0.2827]], "relaxed_in": "r²SCAN", "starting_structure": "a measured one from the Crystallography Open Database"}, "values": {"net_doping_per_cm3": [1e+18, 1e+19, 1e+20, 1e+21], "seebeck_coefficient_microvolt_per_K": {"300 K": [-411, -219, -71, null], "600 K": [-500, -304, -128, null], "900 K": [-553, -356, -171, null]}, "seebeck_coefficient_with_scattering_by_density_of_states_microvolt_per_K": {"300 K": [-362, -177, -47, null], "600 K": [-452, -258, -92, null], "900 K": [-504, -308, -128, null]}, "seebeck_coefficient_by_axis_microvolt_per_K": {"a": {"300 K": [-411, -219, -71, null], "600 K": [-500, -304, -128, null], "900 K": [-553, -356, -170, null]}, "b": {"300 K": [-411, -219, -71, null], "600 K": [-500, -304, -128, null], "900 K": [-553, -356, -170, null]}, "c": {"300 K": [-411, -219, -71, null], "600 K": [-500, -304, -128, null], "900 K": [-554, -357, -172, null]}}, "conductivity_over_relaxation_time_1e18_per_ohm_m_s": {"300 K": [0.053, 0.53, 5.2, null], "600 K": [0.052, 0.52, 5.1, null], "900 K": [0.051, 0.51, 5.0, null]}, "conductivity_over_relaxation_time_by_axis_1e18_per_ohm_m_s": {"a": {"300 K": [0.053, 0.53, 5.2, null], "600 K": [0.052, 0.52, 5.1, null], "900 K": [0.051, 0.51, 5.0, null]}, "b": {"300 K": [0.053, 0.53, 5.2, null], "600 K": [0.052, 0.52, 5.1, null], "900 K": [0.051, 0.51, 5.0, null]}, "c": {"300 K": [0.053, 0.53, 5.1, null], "600 K": [0.052, 0.52, 5.0, null], "900 K": [0.051, 0.5, 4.9, null]}}, "fermi_level_above_the_conduction_band_bottom_eV": {"300 K": [-0.06, 0.01, 0.14, null], "600 K": [-0.17, -0.04, 0.13, null], "900 K": [-0.31, -0.12, 0.1, null]}, "conductivity_mass_in_electron_masses": {"300 K": [0.53, 0.53, 0.55, null], "600 K": [0.54, 0.54, 0.56, null], "900 K": [0.55, 0.55, 0.57, null]}, "seebeck_mass_in_electron_masses": {"300 K": [0.53, 0.53, 0.53, null], "600 K": [0.53, 0.53, 0.53, null], "900 K": [0.53, 0.53, 0.53, null]}, "highest_power_factor_over_relaxation_time_1e10_W_per_m_K2_s": {"300 K": 3.0, "600 K": 8.3, "900 K": 15}, "doping_at_that_power_factor_per_cm3": {"300 K": 3e+19, "600 K": 9e+19, "900 K": 2e+20}, "seebeck_coefficient_at_that_power_factor_microvolt_per_K": {"300 K": -130, "600 K": -136, "900 K": -134}, "gap_of_these_bands_eV": 6.62}, "ground_state": {"method": "r²SCAN", "program": "dft", "energy_above_hull_meV_per_atom": 8, "magnetic_order": "none"}, "notes_on_the_results": {"notes": ["The bands are r²SCAN's, corrected by a fit to HSE06's own levels at 48 k-points. Near the edges the fit misses a point that is left out of it by about 2 meV, on average.", "The bands have a gap of 6.62 eV, against a gap of 5.36 eV in r²SCAN with spin–orbit coupling.", "Within 0.3 eV of their bottom, the conduction bands have minima at Γ (one valley).", "A null Seebeck coefficient at one doping is where the Fermi level would lie over 0.5 eV beyond the gap, which wasn't calculated.", "The remaining notes are on the crystal's structure and ground state.", "The crystal lies 8 meV per atom above another structure of this formula, a measured one (COD 1518035) in space group P3_121."]}, "run_times": {"this_property": ["r²SCAN+SOC single point with band energies, 5 runs (12 atoms, 72 k-points): from 10 s (bands at 12 k-points) to 18 s (bands at 62 k-points) on 16 vCPUs (AMD EPYC), summing to 68 s.", "Gaussian-process model of a hybrid's correction to the bands, 3 runs: 1 to 2 s each on 4 vCPUs (AMD EPYC), summing to 4 s.", "HSE06+SOC single point with band energies, 2 runs (12 atoms, 32 k-points, light settings): 89 s (bands at 16 k-points) and 1.9 min (bands at 20 k-points) on 16 vCPUs (AMD EPYC).", "BoltzTraP2, band interpolation and Boltzmann transport (12 atoms, 14 bands, 126 irreducible k-points): 7 s on 4 vCPUs (AMD EPYC).", "BoltzTraP2, band interpolation and search for valleys (12 atoms, 14 bands, 126 irreducible k-points): 3 s on 4 vCPUs (AMD EPYC).", "Together these used 72 vCPU-minutes."]}}